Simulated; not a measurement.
{"formula": "Sc4Pd2CuGa", "space_group": "R-3m", "property": "surface energy and work function", "of": {"face": "(0 0 0 1)", "termination": "half a plane of Cu, with Sc at 0.90 Å beneath it as cut"}, "method": {"name": "r²SCAN on a slab", "program": "dft", "known_error": "In our r²SCAN tests, work functions were 0.2 eV too low on average and up to 0.7 (37 faces of 16 crystals), and five elements' mean surface energies within 21% of measurement; compounds' are untested."}, "notes": ["The surface stress is rough: in our test on one face of a metal, it went from 0.8 to 1.9 N/m with the mesh and the thickness.", "The cut leaves half of one plane on each side, and a face that ends in a whole plane can have very different values.", "The cut breaks 21.3 Sc–Cu (2.79 to 2.84 Å), 16.0 Pd–Cu (3.33 Å), 16.0 Sc–Sc (3.24 Å) and 10.6 Sc–Pd (2.87 Å) bonds per nm², for the two new faces together.", "The slab is bare and stoichiometric. A learned potential (PET-OMat) chose its cut and starting positions, from which r²SCAN relaxed it. A reconstruction may have been missed, and no other thickness was tried."], "structure": {"cell": {"a": 4.659, "c": 22.881}, "sites": [["Sc", "6c", 0, 0, 0.122], ["Sc", "6c", 0, 0, 0.3726], ["Pd", "6c", 0, 0, 0.2473], ["Cu", "3a", 0, 0, 0], ["Ga", "3b", 0, 0, 0.5]], "relaxed_in": "r²SCAN", "starting_structure": "a calculated one from the Alexandria database", "slab": {"atoms": 32, "thickness_A": 15.3, "surface_cell": {"a": 4.66, "b": 8.07, "gamma": 90.0}}}, "values": {"surface_energy_J_per_m2": 1.47, "work_function_eV": 3.11, "tensile_surface_stress_averaged_over_directions_N_per_m": 1.8, "outer_atoms_move_out_from_slab_middle_A": {"Cu": -0.43}}, "ground_state": {"method": "r²SCAN", "program": "dft", "energy_above_hull_meV_per_atom": 15, "magnetic_order": "none"}, "notes_on_the_results": {"notes": ["Another cut of this face gives 1.49 J/m², as the mean of its two sides."]}, "run_times": {"this_property": ["The learned potential PET-OMat, first guess at the structure, which DFT may not use (8 atoms): 12 s on 4 vCPUs (Intel Xeon).", "The learned potential PET-OMat, screening and relaxations of candidate slabs, 3 runs (at most 112 atoms): from 31 s (1 face) to 3.3 min (15 faces) on 16 vCPUs (AMD EPYC), summing to 4.5 min.", "r²SCAN relaxation in a fixed cell, 5 runs (cell with vacuum): from 45 s (16 atoms, 64 k-points, 5 steps) to 2.7 min (48 atoms, 20 k-points, 5 steps) on 16 vCPUs (Intel Xeon), summing to 8.2 min.", "r²SCAN single point, 8 runs: from 19 s (16 atoms, 144 k-points, cell with vacuum) to 2.5 min (24 atoms, 84 k-points, cell with vacuum) on 16 vCPUs (Intel Xeon), summing to 11 min.", "r²SCAN single point, 2 runs (8 atoms): 82 s (1,296 k-points) and 84 s (1,372 k-points) on 4 vCPUs (Intel Xeon).", "Together these used 6.5 vCPU-hours.", "These runs were for 5 cuts of its faces together."]}}